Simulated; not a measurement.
{"formula": "HfO(SO4)", "space_group": "C2/c", "property": "band gap", "method": {"name": "HSE06, without phonons or spin–orbit coupling, but for the values that name the coupling", "program": "dft"}, "notes": ["The change that spin–orbit coupling makes to the gap is from HSE06 made self-consistent with it.", "Coordinates of k are in the reciprocal axes of the conventional cell."], "caution": "The crystal's structure or ground state is in some doubt; see the notes after the results.", "structure": {"cell": {"a": 5.334, "b": 14.388, "c": 9.853, "beta": 91.62}, "sites": [["Hf", "4c", 0.25, 0.25, 0], ["Hf", "4e", 0, 0.0835, 0.25], ["S", "8f", 0.2525, 0.1077, 0.5708], ["O", "8f", -0.0029, 0.3498, 0.416], ["O", "8f", 0.0627, 0.1817, 0.5902], ["O", "8f", 0.2129, 0.1692, 0.1609], ["O", "8f", 0.2199, 0.066, 0.4338], ["O", "8f", 0.2278, 0.0367, 0.6747]], "relaxed_in": "r²SCAN", "starting_structure": "a guess, made by putting other elements into another crystal's structure, and relaxing or resizing it with learned potentials"}, "values": {"band_gap_eV": 6.35, "gap_type": "direct", "valence_top_at": "Γ", "conduction_bottom_at": "Γ", "least_direct_gap_eV": 6.35, "band_gap_with_spin_orbit_eV": 6.32, "gap_type_with_spin_orbit": "indirect, but nearly direct", "least_direct_gap_with_spin_orbit_eV": 6.33}, "ground_state": {"method": "r²SCAN", "program": "dft", "energy_above_hull_meV_per_atom": 18, "band_gap_eV": 5.16, "band_gap_with_spin_orbit_eV": 5.12, "magnetic_order": "none"}, "notes_on_the_results": {"notes": ["The valence bands are as high at the zone-boundary point k = (0, 1, 0), to within 0.01 eV.", "The remaining notes are on the crystal's structure and ground state.", "Another structure of this formula, one built by analogy with a form of TiSO₅, in space group Pnma, lies 10 meV per atom below the crystal."], "on_the_method": {"known_error": "In our tests on 19 crystals other than halides to which it gave over 6 eV, HSE06 missed the measured gap, mostly an edge of absorption, by 0.65 eV on average, and was usually too narrow."}}, "run_times": {"this_property": ["HSE06 single point with band energies (28 atoms, 20 k-points, bands at 4 k-points): 34 s on 16 vCPUs (AMD EPYC).", "HSE06 single point (28 atoms, 12 k-points): 20 s on 16 vCPUs (AMD EPYC).", "HSE06+SOC single point (28 atoms, 12 k-points): 1.9 min on 16 vCPUs (AMD EPYC).", "Together these used 46 vCPU-minutes."]}}